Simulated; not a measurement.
{"formula": "Th2TaVN6", "space_group": "P2_1/c", "property": "relaxed structure and formation energy", "method": {"name": "r²SCAN", "program": "our DFT code", "known_error": "On compounds other than oxides and halides in our tests, it missed measured formation enthalpies by 0.06 eV per atom and volumes by 1.6% on average. Its competing phases and elements may have used any of our builds. Put on one zero, their energies agreed within 0.13 meV per atom in nine of ten, but about one magnetic run in fifty ended in another state."}, "notes": ["A learned potential took the relaxation's first steps, and DFT finished it. No distortion of lower symmetry was looked for, except any that an order of spins or orbitals brings, so the crystal may be unstable against one.", "The hull is built from a list of measured and predicted phases of these elements, in the same method. Most of those were relaxed by a learned potential and then loosely by DFT, which in a few left the potential's cell as it was.", "In our tests the cohesive energies of 22 transition metals missed by 0.4 eV per atom on average, and a compound carries its elements' errors in proportion.", "In our tests the cohesive energies of Th to Cm missed by up to 1 eV per atom.", "A label such as N1 counts that element's sites, in the structure's order.", "The formation energy is relative to fcc Th, bcc Ta, bcc V and N₂ molecules.", "Our list of phases has no other structure of this formula, so none was compared.", "Thorium has no stable isotope, so this crystal is radioactive."], "caution": "Some of these results are doubtful; see the notes after them.", "structure": {"cell": {"a": 5.582, "b": 5.613, "c": 9.649, "beta": 125.24}, "sites": [["Th", "4e", 0.2544, 0.038, 0.7505], ["Ta", "2a", 0, 0, 0], ["V", "2d", 0.5, 0, 0.5], ["N", "4e", 0.1787, 0.0167, 0.256], ["N", "4e", 0.2551, 0.7011, 0.0405], ["N", "4e", 0.3375, 0.2104, 0.0405]], "relaxed_in": "r²SCAN", "before_relaxation": {"source": "a calculated one from the Alexandria database", "space_group": "P2_1/c", "cell": {"a": 5.603, "b": 5.651, "c": 9.682, "beta": 125.24}, "sites": [["Th", "4e", 0.2548, 0.0421, 0.7506], ["Ta", "2a", 0, 0, 0], ["V", "2d", 0.5, 0, 0.5], ["N", "4e", 0.1767, 0.0183, 0.256], ["N", "4e", 0.2534, 0.6988, 0.0414], ["N", "4e", 0.3408, 0.2077, 0.0415]]}}, "values": {"formation_energy_eV_per_atom": -1.555, "energy_above_hull_meV_per_atom": 47, "cohesive_energy_eV_per_atom": 6.88, "band_gap_eV": 0.05, "gap_is_direct": true, "least_direct_gap_eV": 0.05, "density_g_per_cm3": 10.49, "volume_Å3_per_atom": 12.35, "magnetic_order": "none", "formation_energy_with_spin_orbit_eV_per_atom": -1.554, "band_gap_with_spin_orbit_eV": 0.0, "states_at_fermi_level_with_spin_orbit_per_eV_per_atom": 0.003, "dimensions_of_bonding": 3, "is_polar": false, "nearest_neighbours_Å": {"V–N": 1.97, "Ta–N": 2.06, "Th–N": 2.4}, "neighbours": {"Th": "12 N (8 at 2.40 to 2.76 and 4 at 3.15 to 3.39 Å), 4 V at 3.25 to 3.60 Å, 4 Ta at 3.26 to 3.61 Å and 6 Th at 3.93 to 3.99 Å", "Ta": "6 N (4 at 2.06 and 2 at 2.09 Å) and 8 Th at 3.26 to 3.61 Å [TaN₆ octahedron]", "V": "6 N (2 at 1.97, 2 at 1.98 and 2 at 2.01 Å) and 8 Th at 3.25 to 3.60 Å [VN₆ octahedron]", "N1": "1 V at 1.97 Å, 1 Ta at 2.06 Å (V–N–Ta 155°) and 4 Th (2 at 2.40 to 2.54 and 2 at 3.15 to 3.22 Å)", "N2": "1 V at 1.98 Å, 1 Ta at 2.09 Å (V–N–Ta 154°) and 3 Th (1 at 2.43, 1 at 2.71 and 1 at 2.76 Å)", "N3": "1 V at 2.01 Å, 1 Ta at 2.06 Å (V–N–Ta 153°) and 3 Th (1 at 2.43, 1 at 2.72 and 1 at 2.74 Å)"}, "shortest_distances_of_other_pairs_Å": {"Ta–V": 3.94}, "lowest_mixture_of_other_formulas": [{"formula": "ThTaN3", "space_group": "Pnma", "share_of_atoms": 0.5, "formation_energy_eV_per_atom": -1.712, "structure_is_from": "the Materials Project"}, {"formula": "ThVN3", "space_group": "P1", "share_of_atoms": 0.5, "formation_energy_eV_per_atom": -1.493, "structure_is_by_analogy": true}], "energy_above_that_mixture_meV_per_atom": 47}, "notes_on_the_results": {"notes": ["The values with spin–orbit coupling rest on a further run, with no atom moved. All the others leave it out. In our tests on ThN and ThTe, the coupling raised the formation energy by 0.01 eV per atom in our DFT code, but by 0.06 and 0.03 in VASP. The states at the Fermi level that it has with the coupling are averaged over about 0.1 eV, and the mesh of k-points doesn't resolve so few.", "With a gap as narrow as this crystal's, r²SCAN can put the wrong valley lowest, as it does in Ge.", "Through its 12 N, Th shares faces with 6 Th, 4 Ta and 4 V, and corners with 12 Th. Through its 6 N, Ta shares faces with 8 Th, and corners with 6 V. Through its 6 N, V shares faces with 8 Th, and corners with 6 Ta.", "No lower state came from starting with parallel spins.", "The band gap is direct, at Γ.", "With spin–orbit coupling it has no gap, as the valence and conduction bands touch.", "In r²SCAN, a gap as narrow as this crystal's is often half the real one, or less."]}, "run_times": {"relaxation_and_ground_state": ["The learned potential PET-OMat, first guess at the structure, which DFT may not use (20 atoms): 10 s on 4 vCPUs (AMD EPYC).", "Our DFT code, r²SCAN single point (20 atoms, 36 k-points, spin-polarised): 32 s on 4 vCPUs (Intel Xeon).", "Our DFT code, r²SCAN single point, 5 runs (20 atoms): from 11 s (140 k-points, light settings) to 24 s (140 k-points, spin-polarised, light settings) on 16 vCPUs (Intel Xeon), summing to 78 s.", "Our DFT code, r²SCAN relaxation (20 atoms, 150 k-points, 6 steps): 24 s on 16 vCPUs (Intel Xeon).", "Our DFT code, r²SCAN single point with band energies, 3 runs (20 atoms, 200 k-points): from 11 s (bands at 5 k-points) to 30 s (bands at 261 k-points) on 16 vCPUs (Intel Xeon), summing to 55 s.", "Our DFT code, r²SCAN+SOC single point with band energies (20 atoms, 120 k-points, bands at 12 k-points): 44 s on 16 vCPUs (Intel Xeon).", "Our DFT code, r²SCAN+SOC single point with density of states (20 atoms, 72 k-points, 576-point k-mesh for the density of states): 5.8 min on 16 vCPUs (Intel Xeon).", "Together these used 2.5 vCPU-hours."]}}